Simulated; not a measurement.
{"formula": "Ca2ScSbO6", "space_group": "C2/m", "property": "Mössbauer parameters", "of": {"nucleus": "121Sb"}, "method": {"name": "r²SCAN", "program": "dft", "known_error": "In our tests its isomer shifts missed 16 measured ones by 0.5 mm/s on average, and its quadrupole couplings missed 83 measured ones of various elements, three of them Sb's, by 10% in the median."}, "notes": ["The parameters are for atoms at rest. Velocities are for the γ ray of 37.13 keV. The coupling is eQVzz, for the ground level's tabulated quadrupole moment Q of −543 mb (Stone, IAEA, INDC(NDS)-0833, 2021).", "The isomer shift is against InSb, from the density at the nucleus by a straight line that is fitted to the measured shifts of 16 sites. In our tests that line put InSb itself at +0.47 mm/s, and not at zero. How well it ranks similar crystals hasn't been tested.", "Spin–orbit coupling is left out, which can move the gradients at and beside Sb. In our tests it moved some heavy elements' by next to nothing, and Bi's in Bi₂Se₃ by over half.", "The remaining notes are on the crystal's structure and ground state.", "The gap in r²SCAN is typically 20 to 30% too narrow, by our tests."], "caution": "The crystal's structure or ground state is in some doubt; see the notes after the results.", "structure": {"cell": {"a": 9.606, "b": 5.604, "c": 5.577, "beta": 125.1}, "sites": [["Ca", "4i", 0.2486, 0, 0.7295], ["Sc", "2a", 0, 0, 0], ["Sb", "2d", 0, 0.5, 0.5], ["O", "4i", 0.2584, 0, 0.1559], ["O", "8j", 0.0569, 0.2547, 0.315]], "relaxed_in": "r²SCAN", "starting_structure": "a calculated one from the Alexandria database"}, "values": {"sites": {"Sb": {"isomer_shift_mm_per_s": 8.64, "quadrupole_coupling_mm_per_s": 0.45, "Vzz_1e21_V_per_m2": -1.03, "asymmetry": 0.55, "Vzz_axis": "along a"}}}, "ground_state": {"method": "r²SCAN", "program": "dft", "energy_above_hull_meV_per_atom": 23, "magnetic_order": "none"}, "notes_on_the_results": {"notes": ["By Löwdin's projections, Sb's valence shell holds 0.94 s and 1.81 p electrons, of which the p orbital along the axis of Vzz holds 0.60 electrons, and the two across it 0.60 each on average. These counts move charge from anions to cations, so they compare only between sites with like neighbours, and to about 0.03 electron. In our tests an imbalance of under 0.2 electron followed the gradient poorly. In a few test crystals an s electron was worth about −19 mm/s of shift, and a p electron +1.", "The remaining notes are on the crystal's structure and ground state.", "The crystal lies 23 meV per atom above another structure of this formula, one from the Materials Project in space group P2_1/c."]}, "run_times": {"this_property": ["r²SCAN single point with electric field gradients (10 atoms, 300 k-points): 14 s on 4 vCPUs (AMD EPYC).", "r²SCAN single point (10 atoms, 300 k-points): 18 s on 4 vCPUs (AMD EPYC).", "Together these used 2.1 vCPU-minutes."]}}